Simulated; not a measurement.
{"conductor": "CuAl2 (θ phase)", "space_group": "I4/mcm (140)", "shape": "a free-standing (101) film with both faces ending in Al that, as cut, lies 0.34 Å above the next layer, of Cu", "atoms_in_the_bare_cut's_repeat": "Al8Cu4", "cover_on_the_upper_face": "N", "nominal_thickness_nm_at_r²SCAN's_lattice": 0.75, "series": ["The (101) films of CuAl2 (θ phase) with both faces ending in Al that, as cut, lies 0.34 Å above the next layer, of Cu, with N on the upper face", "Covers on the 0.75 nm (101) film of CuAl2 (θ phase) with both faces ending in Al that, as cut, lies 0.34 Å above the next layer, of Cu"], "about": "The ballistic conductance counts the channels that are open along the current, with the atoms at rest. It's the most that this perfect periodic structure could pass, with ideal contacts, and isn't a resistivity: a real line conducts far less once it's longer than a mean free path, and roughness can scatter its surface's states most.", "method": "Plane-wave PAW DFT in VASP, in r²SCAN, PBEsol and RPBE, at 450 eV, with the datasets N, Al and Cu, about 13 Å of vacuum and no dipole correction. The structure is r²SCAN's, and in PBEsol and RPBE it's scaled evenly to that method's own bulk volume, without being relaxed again. The self-consistent run, which gives the work function, has a Gaussian smearing of 0.06 eV, and k-points that span 60 Å or more. In its fixed potential we took the bands and their slopes at 192 k-points in r²SCAN. Our own script then continued each level linearly across its cell of that mesh, found the chemical potential at 300 K, and averaged the number of open channels over the electrons' energies. The bulk's values are calculated likewise, along the same direction. The nominal thickness is that of a layer that holds the conductor's atoms at the bulk's mean volume for an atom. The adsorption energy is over the bare film and half of a molecule of N2, at 0 K and with no zero-point energy, so a negative one binds. 1 fΩ m² is 10⁻¹⁵ Ω m², and one quantum is 77.5 µS.", "structure_found_by": "It's a flat cut through the crystal. It keeps r²SCAN's bulk lattice along its plane, in the shortest repeat. PBEsol relaxed all its atoms, both as cut and from a shaken start with no symmetry. The shaken one ended no lower, to within 5 meV, so r²SCAN then relaxed the other. Longer repeats and other packings weren't searched, so it needn't be the lowest form, and a real film might reconstruct or break up. One N atom in each repeat was then set on the upper face at 7 places in turn, and the whole film was shaken and relaxed in PBEsol. Those ended up to 0.69 eV apart, and r²SCAN relaxed the lowest, in any symmetry that it nearly had and that cost it no energy. It did the same for the next that was over 0.02 eV higher, and this is the lower of the two. The last of those places is where it had ended on a film of another thickness. Other coverages and orders weren't tried. The cover has one atom in each repeat of the bare film, or 4.3 per nm². It's perfectly ordered, so it changes the bands but scatters nothing. Its atoms lie 4.9 Å apart, in rows that are 4.7 Å apart and run at 0° to [1-1-1] and 52° to [010]. r²SCAN's relaxation has 0.1 eV of smearing, and k-points that span 40 Å or more. With those it also tried a start with parallel moments and one with mixed signs. No moment of 0.1 μB stayed that lowers the cell by 3 meV, so the final runs start with no spin.", "tests": "Our sums gave free electrons' exact conductance within 1% in one, two and three dimensions, but they can miscount at a node or a small gap, usually upwards, unless the mesh there is very fine. Several metals' bulk conductances are within about 1% of those that a second code, our DFT code, gave by another method, and CoSi's and CuAl2's within 3%. A finer mesh moved most tested bulks' by at most about 1%. In seven films, of Cu, Ru, Mo, NiAl, MoP, CoSi and NbAs, a cutoff of 600 eV, 5 Å more vacuum, denser k-points or a finer mesh for the bands moved r²SCAN's conductance by at most 1.1%, its excess energy by 0.4% and its work function by 0.03 eV (0.7%). ", "lab_check": "The conductance hasn't been checked against measurements. The work functions missed our check, on 24 clean faces of ten elements, in films of 1.5 nm or more, against Derry, Kern and Worth's recommended values (as arXiv:1902.07811 quotes them). On average r²SCAN's were 0.28 eV (5.9%) off, PBEsol's 0.20 eV (4.2%) and RPBE's 0.41 eV (8.7%), mostly too low, where our mark was 5%. Their changes between faces were 38 to 43% off, against a mark of 35%, though about 89% had the right sign.", "doubts": ["Some of these results are doubtful; see the notes after them."], "results": {"r²SCAN": {"ballistic_conductance_along": {"[1-1-1]": {"in_quanta_of_2e2_over_h_per_nm_of_width": 4.1, "per_area_of_the_cross_section_per_fOhm_m2": 0.424, "the_bulk's_per_fOhm_m2": 0.955, "over_the_bulk's": 0.444, "over_the_bare_film's": 0.658, "quanta_with_the_chemical_potential_shifted_by_eV": {"-0.2": 5.14, "-0.1": 4.58, "+0.1": 4.26, "+0.2": 4.41}, "conductivity_over_the_bulk's_if_all_states_had_one_lifetime": 0.298}, "[010]": {"in_quanta_of_2e2_over_h_per_nm_of_width": 4.18, "per_area_of_the_cross_section_per_fOhm_m2": 0.433, "the_bulk's_per_fOhm_m2": 0.928, "over_the_bulk's": 0.466, "over_the_bare_film's": 0.644, "quanta_with_the_chemical_potential_shifted_by_eV": {"-0.2": 4.5, "-0.1": 4.38, "+0.1": 4.41, "+0.2": 4.77}, "conductivity_over_the_bulk's_if_all_states_had_one_lifetime": 0.295}}, "density_of_states_at_the_chemical_potential_per_eV_and_atom_of_the_conductor": 0.228, "the_bulk's_density_of_states": 0.309, "mean_of_the_two_faces'_work_functions_eV": 4.38, "adsorption_energy_eV_per_atom": -0.84}, "PBEsol": {"lengths_scaled_by": 1.0025, "ballistic_conductance_along": {"[1-1-1]": {"in_quanta_of_2e2_over_h_per_nm_of_width": 4.19, "per_area_of_the_cross_section_per_fOhm_m2": 0.433, "the_bulk's_per_fOhm_m2": 0.983, "over_the_bulk's": 0.44, "over_the_bare_film's": 0.649, "quanta_with_the_chemical_potential_shifted_by_eV": {"-0.2": 5.33, "-0.1": 4.7, "+0.1": 4.38, "+0.2": 4.39}, "conductivity_over_the_bulk's_if_all_states_had_one_lifetime": 0.289}, "[010]": {"in_quanta_of_2e2_over_h_per_nm_of_width": 4.28, "per_area_of_the_cross_section_per_fOhm_m2": 0.441, "the_bulk's_per_fOhm_m2": 0.954, "over_the_bulk's": 0.462, "over_the_bare_film's": 0.641, "quanta_with_the_chemical_potential_shifted_by_eV": {"-0.2": 4.72, "-0.1": 4.46, "+0.1": 4.51, "+0.2": 4.72}, "conductivity_over_the_bulk's_if_all_states_had_one_lifetime": 0.29}}, "density_of_states_at_the_chemical_potential_per_eV_and_atom_of_the_conductor": 0.246, "the_bulk's_density_of_states": 0.327, "mean_of_the_two_faces'_work_functions_eV": 4.36, "adsorption_energy_eV_per_atom": -0.69}, "RPBE": {"lengths_scaled_by": 1.0202, "ballistic_conductance_along": {"[1-1-1]": {"in_quanta_of_2e2_over_h_per_nm_of_width": 4.19, "per_area_of_the_cross_section_per_fOhm_m2": 0.425, "the_bulk's_per_fOhm_m2": 0.971, "over_the_bulk's": 0.438, "over_the_bare_film's": 0.669, "quanta_with_the_chemical_potential_shifted_by_eV": {"-0.2": 5.4, "-0.1": 4.7, "+0.1": 4.37, "+0.2": 4.32}, "conductivity_over_the_bulk's_if_all_states_had_one_lifetime": 0.284}, "[010]": {"in_quanta_of_2e2_over_h_per_nm_of_width": 4.2, "per_area_of_the_cross_section_per_fOhm_m2": 0.426, "the_bulk's_per_fOhm_m2": 0.943, "over_the_bulk's": 0.452, "over_the_bare_film's": 0.642, "quanta_with_the_chemical_potential_shifted_by_eV": {"-0.2": 4.77, "-0.1": 4.39, "+0.1": 4.48, "+0.2": 4.61}, "conductivity_over_the_bulk's_if_all_states_had_one_lifetime": 0.276}}, "density_of_states_at_the_chemical_potential_per_eV_and_atom_of_the_conductor": 0.261, "the_bulk's_density_of_states": 0.335, "mean_of_the_two_faces'_work_functions_eV": 4.2, "adsorption_energy_eV_per_atom": -0.28}}, "agreement_on_the_conductance_per_area": {"[1-1-1]": {"range_across_methods_as_percent_of_their_mean": 2, "it_is": "below the bulk's in every method"}, "[010]": {"range_across_methods_as_percent_of_their_mean": 3, "it_is": "below the bulk's in every method"}}, "inside_the_film": {"about": "In r²SCAN. The shares of the conductance along [1-1-1] weigh each state by its projections on the atoms' spheres, which favour d orbitals.", "layers": 12, "spacings_of_the_top_layers_in_the_bulk_and_here_A": [[0.34, 0.223], [0.34, -0.427], [1.192, 2.269]], "the_cover": {"atoms_per_nm2": 4.3, "height_over_the_conductor's_highest_atom_A": -0.4, "bonds_within_1.25_times_its_shortest_A": {"Al": [1.82, 1.84, 1.87], "Cu": [2.12]}, "percent_of_the_conductance": 6.2}, "percent_of_the_conductance_by_layer_from_the_top": [["Al", 2.8], ["Cu", 10.1], ["Al", 3.6], ["Al", 4.6], ["Cu", 14.5], ["Al", 5.9], ["Al", 5.2], ["Cu", 13.7], ["Al", 5.8], ["Al", 5.7], ["Cu", 15.8], ["Al", 6.3]]}, "structure_in_r²SCAN": {"repeat_A": [[4.8699, 0.0, 0.0], [1.1798, 4.7248, 0.0]], "currents'_directions": {"[1-1-1]": [1.0, 0.0, 0.0], "[010]": [0.616, -0.788, 0.0]}, "atoms_A": [["Al", 1.802, 3.439, 7.456], ["Cu", 4.238, 3.274, 7.733], ["Al", 3.075, 1.055, 8.157], ["Al", 0.662, 1.67, 9.234], ["Cu", 0.655, 4.234, 9.656], ["Al", 3.091, 3.553, 9.966], ["Al", 3.17, 1.111, 11.205], ["Cu", 1.94, 5.173, 11.528], ["Al", 0.707, 2.937, 11.692], ["Al", 2.19, 3.878, 13.961], ["Cu", 1.98, 1.307, 13.534], ["Al", -0.564, 1.625, 13.757], ["N", 0.665, 2.974, 13.565]]}, "notes_on_the_results": {"doubts": ["An atom moved by 1.3 Å from the bare film, so this has partly rebuilt itself, and may no longer have the named faces or the crystal's packing."]}, "run_times": ["r²SCAN relaxation of a bulk crystal, in VASP, 2 runs (6 atoms): 89 to 274 s each on 16 vCPUs (AMD EPYC).", "r²SCAN bands of a bulk crystal, in VASP (6 atoms): 454 s on 32 vCPUs (AMD EPYC).", "PBEsol relaxation of a bulk crystal, in VASP, 2 runs (6 atoms): 40 to 126 s each on 16 vCPUs (AMD EPYC).", "PBEsol bands of a bulk crystal, in VASP (6 atoms): 163 s on 32 vCPUs (AMD EPYC).", "RPBE relaxation of a bulk crystal, in VASP, 2 runs (6 atoms): 39 to 134 s each on 16 vCPUs (AMD EPYC).", "RPBE bands of a bulk crystal, in VASP (6 atoms): 176 s on 32 vCPUs (Intel Xeon).", "PBEsol relaxation of a film, in VASP, 11 runs (12 to 13 atoms): 70 to 1,933 s each on 16 vCPUs (AMD EPYC, Intel Xeon).", "r²SCAN relaxation of a film, in VASP, 3 runs (12 to 13 atoms): 1,386 to 2,555 s each on 16 vCPUs (AMD EPYC, Intel Xeon).", "r²SCAN single point of a film, in VASP, 7 runs (12 to 13 atoms): 504 to 1,267 s each on 16 vCPUs (AMD EPYC, Intel Xeon).", "r²SCAN bands of a film, in VASP, 2 runs (12 to 13 atoms): 2,214 to 4,457 s each on 16 vCPUs (AMD EPYC).", "r²SCAN single point of a bulk crystal, in VASP (6 atoms): 429 s on 16 vCPUs (Intel Xeon).", "PBEsol bands of a film, in VASP, 2 runs (12 to 13 atoms): 1,012 to 1,121 s each on 16 vCPUs (AMD EPYC).", "PBEsol single point of a bulk crystal, in VASP (6 atoms): 196 s on 16 vCPUs (AMD EPYC).", "RPBE bands of a film, in VASP, 2 runs (12 to 13 atoms): 649 to 1,034 s each on 16 vCPUs (AMD EPYC).", "RPBE single point of a bulk crystal, in VASP (6 atoms): 186 s on 16 vCPUs (AMD EPYC).", "PBEsol relaxation of a film, in VASP, which ended unfinished, 3 runs (13 atoms): 1,619 to 2,075 s each on 16 vCPUs (AMD EPYC).", "r²SCAN relaxation of a molecule, in VASP, 2 runs (2 atoms): 21 to 35 s each on 16 vCPUs (AMD EPYC).", "r²SCAN single point of a molecule, in VASP (2 atoms): 20 s on 16 vCPUs (AMD EPYC).", "PBEsol single point of a film, in VASP (12 atoms): 275 s on 16 vCPUs (AMD EPYC).", "PBEsol relaxation of a molecule, in VASP, 2 runs (2 atoms): 8 to 25 s each on 16 vCPUs (AMD EPYC, Intel Xeon).", "PBEsol single point of a molecule, in VASP (2 atoms): 11 s on 16 vCPUs (AMD EPYC).", "RPBE single point of a film, in VASP (12 atoms): 289 s on 16 vCPUs (Intel Xeon).", "RPBE relaxation of a molecule, in VASP, 2 runs (2 atoms): 7 to 18 s each on 16 vCPUs (AMD EPYC, Intel Xeon).", "RPBE single point of a molecule, in VASP (2 atoms): 19 s on 16 vCPUs (AMD EPYC)."]}